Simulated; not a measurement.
{"formula": "Hf3Fe4Ge4", "space_group": "Immm", "property": "relaxed structure and formation energy", "method": {"name": "r²SCAN", "program": "dft", "known_error": "On magnetic metals in our tests, it missed measured formation enthalpies by 0.08 eV per atom and volumes by 2% on average. Its competing phases and elements may have used any of our builds. Put on one zero, their energies agreed within 0.13 meV per atom in nine of ten, but about one magnetic run in fifty ended in another state."}, "notes": ["A learned potential took the relaxation's first steps, and DFT finished it. No distortion of lower symmetry was looked for, except any that an order of spins or orbitals brings, so the crystal may be unstable against one.", "The values with spin–orbit coupling rest on a further run, with no atom moved and the spins started along c. All the others leave it out.", "The hull is built from a list of measured and predicted phases of these elements, in the same method. Most of those were relaxed by a learned potential and then loosely by DFT, which in a few left the potential's cell as it was.", "In our tests the cohesive energies of 22 transition metals missed by 0.4 eV per atom on average, and a compound carries its elements' errors in proportion.", "The states at the Fermi level are averaged over about 0.1 eV.", "A label such as Hf1 counts that element's sites, in the structure's order.", "The formation energy is relative to hcp Hf, ferromagnetic bcc Fe and diamond Ge.", "Our list of phases has no other structure of this formula, so none was compared.", "r²SCAN puts the magnetic metals Cr, Fe and Co too low in energy beside many of their compounds, so one that has been made can seem unstable, most of all where that element is among its competing phases. In our tests, the formation energies of CoSb, Co₂P, Zr₂Co, HfCo₂, FeGe, FeSi and Cr₃Si lay about 0.1 to 0.2 eV per atom above measured ones, but those of Pt's alloys with Cr or Fe (CrPt₃, FePt, FePt₃ and Fe₃Pt) lay about as far below.", "r²SCAN can give a metal moments that are too large, or that the real one lacks, and can choose the wrong order."], "values": {"formation_energy_eV_per_atom": -0.41, "energy_above_hull_meV_per_atom": 57, "cohesive_energy_eV_per_atom": 5.25, "band_gap_eV": 0.0, "states_at_fermi_level_per_eV_per_atom": 0.41, "unenhanced_sommerfeld_coefficient_mJ_per_K2_per_mol_of_atoms": 0.97, "density_g_per_cm3": 10.28, "volume_Å3_per_atom": 15.41, "magnetic_order": "antiferromagnetic", "kind_of_order_is_decided_in_this_method": true, "net_moment_μB_per_formula_unit": 0.0, "formation_energy_with_spin_orbit_eV_per_atom": -0.41, "band_gap_with_spin_orbit_eV": 0.0, "states_at_fermi_level_with_spin_orbit_per_eV_per_atom": 0.41, "dimensions_of_bonding": 3, "is_polar": false, "nearest_neighbours_Å": {"Fe–Ge": 2.4, "Hf–Ge": 2.8}, "neighbours": {"Hf1": "6 Ge (4 at 2.80 and 2 at 2.86 Å), 8 Fe at 3.29 Å and 2 Hf at 3.69 Å", "Hf2": "6 Ge (2 at 2.80 and 4 at 2.82 Å), 6 Fe (4 at 2.85 and 2 at 3.00 Å) and 1 Hf at 3.23 Å", "Fe": "4 Ge (2 at 2.40, 1 at 2.42 and 1 at 2.49 Å), 3 Fe (2 at 2.74 and 1 at 2.86 Å) and 5 Hf (2 at 2.85, 1 at 3.00 and 2 at 3.29 Å)", "Ge1": "2 Fe at 2.42 Å (148° apart), 1 Ge at 2.78 Å and 6 Hf (2 at 2.80 and 4 at 2.82 Å)", "Ge2": "6 Fe (4 at 2.40 and 2 at 2.49 Å) and 3 Hf (2 at 2.80 and 1 at 2.86 Å)"}, "lowest_mixture_of_other_formulas": [{"formula": "HfFeGe", "space_group": "Pnma", "share_of_atoms": 0.764, "formation_energy_eV_per_atom": -0.557, "structure_is_from": "our own calculations"}, {"formula": "HfFe6Ge6", "space_group": "P6/mmm", "share_of_atoms": 0.236, "formation_energy_eV_per_atom": -0.174, "structure_is_from": "the Materials Project"}], "energy_above_that_mixture_meV_per_atom": 57}, "structure": {"cell": {"a": 3.692, "b": 6.982, "c": 13.149}, "sites": [["Hf", "2a", 0, 0, 0], ["Hf", "4j", 0.5, 0, 0.3773], ["Fe", "8l", 0, 0.2949, 0.3234], ["Ge", "4h", 0, 0.1992, 0.5], ["Ge", "4i", 0, 0, 0.2172]], "relaxed_in": "r²SCAN", "before_relaxation": {"source": "a calculated one from the Alexandria database", "space_group": "Immm", "cell": {"a": 3.878, "b": 6.683, "c": 12.891}, "sites": [["Hf", "2a", 0, 0, 0], ["Hf", "4j", 0.5, 0, 0.3732], ["Fe", "8l", 0, 0.3057, 0.3216], ["Ge", "4h", 0, 0.2008, 0.5], ["Ge", "4i", 0, 0, 0.2179]]}}, "notes_on_the_results": {"notes": ["The relaxed crystal is itself among the listed phases, one built by analogy with a form of Hf₃Ni₄Ge₄."]}, "run_times": {"relaxation_and_ground_state": ["The learned potential PET-OMat, first guess at the structure, which DFT may not use (11 atoms): 6 s on 4 vCPUs (AMD EPYC).", "r²SCAN single point, 5 runs (11 atoms): from 14 s (240 k-points, light settings) to 40 s (240 k-points, spin-polarised, light settings) on 4 vCPUs (AMD EPYC), summing to 2.1 min.", "r²SCAN single point, 25 runs (spin-polarised): from 8 s (11 atoms, 288 k-points, light settings) to 98 s (22 atoms, 256 k-points) on 16 vCPUs, summing to 10 min.", "r²SCAN relaxation, 5 runs (spin-polarised): from 21 s (11 atoms, 240 k-points, 7 steps) to 75 s (22 atoms, 112 k-points, 7 steps) on 16 vCPUs (AMD EPYC), summing to 3.5 min.", "r²SCAN single point with band energies (11 atoms, 540 k-points, bands at 348 k-points, spin-polarised): 38 s on 16 vCPUs (AMD EPYC).", "r²SCAN single point with density of states (11 atoms, 135 k-points, 1,080-point k-mesh for the density of states, spin-polarised): 44 s on 16 vCPUs (AMD EPYC).", "r²SCAN+SOC single point with density of states (11 atoms, 135 k-points, 1,080-point k-mesh for the density of states): 58 s on 16 vCPUs (AMD EPYC).", "Together these used 4.5 vCPU-hours."]}}